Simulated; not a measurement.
{"formula": "NdBi2O4I", "space_group": "P4/mmm", "property": "point defect", "of": {"defect": "Pb on Bi's site"}, "method": {"name": "DD-RSH-CAM supercell at one k-point, with the atoms held where r²SCAN left them after a search in PBEsol, and corrected for its size", "program": "VASP 6.6.1, with our DFT code for the band gap and the permittivities, and pydefect 0.10.1 for the correction", "known_error": "Four deep acceptors' levels were 0.4 to 1.2 eV deeper than measured."}, "notes": ["Charges from +1 to −1 were calculated, in a supercell of 64 atoms whose images lie 11.3 Å apart. There, at one mean-value k-point, away from Γ, VASP relaxed seven defect structures with PBEsol, and then, with r²SCAN, the best at each charge that the defect held. A relaxation stops, often at its first step in the second functional, once it is predicted to gain under 4 meV more in the first or 8 meV in the second, and that gain is counted. One that runs out of steps may have up to 50 meV left. The size correction (after Kumagai and Oba) uses a static permittivity of 17 to 37 by axis.", "VASP then ran DD-RSH-CAM on four of the defect's structures and on the perfect cell, with the atoms held. Those are the states that were stable in r²SCAN or might become so, and the hybrid hasn't tested any other charge. The valence-band top is the perfect cell's highest level, moved by r²SCAN's step from its k-point to the true top, and the gap of 2.5 eV is DD-RSH-CAM's by our DFT code. These values leave out spin–orbit coupling, which narrows the ground state's gap by 0.34 eV. The 4f electrons of Nd are held in the core, so any band edge, level or trapping that they would bring is left out. DD-RSH-CAM's share of exact exchange falls from 100% at short range to 16% at long range, which is the inverse of the crystal's electronic permittivity, and is half way between at 0.4 Å.", "Spin–orbit coupling is left out, and could move a level in the 6p shell of Pb by half an eV or more, though hardly one in its 6s shell.", "Only the nearest neighbours are listed, so longer bonds may be left out.", "The remaining notes are on the crystal's structure and ground state.", "Nd is calculated as trivalent, with its 4f electrons held in the core, so their moment and levels are left out. Its PAW file is pslibrary's, regenerated with an added f projector that was set by agreement with VASP.", "The gap in r²SCAN is typically 20 to 30% too narrow, by our tests.", "With spin–orbit coupling a gap in r²SCAN is usually too narrow, so it needn't be nearer the real one than the gap without.", "The ground state's values with spin–orbit coupling are our DFT code's without it, plus the changes that VASP finds in r²SCAN, since our DFT code can't add it with our PAW files that hold 4f electrons in the core."], "caution": "Some of these results are doubtful; see the notes after them.", "structure": {"cell": {"a": 3.978, "c": 9.744}, "sites": [["Nd", "1a", 0, 0, 0], ["Bi", "2h", 0.5, 0.5, 0.2587], ["O", "4i", 0, 0.5, 0.1499], ["I", "1b", 0, 0, 0.5]], "relaxed_in": "r²SCAN", "starting_structure": "a measured one from the Crystallography Open Database"}, "values": {"host_band_gap_eV": 2.45, "stable_charges": [1, 0, -1], "transition_levels": [{"charges": "+1/0", "above_valence_band_eV": 0.09, "below_conduction_band_eV": 2.37}, {"charges": "0/-1", "above_valence_band_eV": 0.3, "below_conduction_band_eV": 2.15}]}, "ground_state": {"method": "r²SCAN", "program": "our DFT code", "energy_above_hull_meV_per_atom": 0, "magnetic_order_without_4f_moments": "none"}, "notes_on_the_results": {"notes": ["As the Fermi level rises through the gap, the defect's charge goes from +1 to 0, then −1. (+1/0) lies 0.09 eV above the valence-band top and 2.37 eV below the conduction-band bottom. (0/−1) lies 0.30 eV above the valence-band top and 2.15 eV below the conduction-band bottom.", "Counting from the valence-band top, the study from r²SCAN's energies, in HSE06's gap of 2.0 eV, has (+1/0) unsettled at 0.14 eV; (0/−1) at 0.38 eV. That puts (0/−1) 1.67 eV below HSE06's conduction-band bottom. That study's energy at a charge of 0 isn't plain r²SCAN's, whose self-interaction tends to spread a carrier. The trapped hole's energy is taken from its orbital, as calculated in the same structure without that carrier.", "At a charge of −1, it has 4 O at 2.40 Å, where Bi had 4 O at 2.25 Å. At a charge of 0, with one unpaired electron and 68% of the atoms' spin on one Pb and four O, it has 4 O at 2.29 to 2.32 Å, where Bi had 4 O at 2.25 Å. At a charge of +1, it has 4 O at 2.26 Å, where Bi had 4 O at 2.25 Å.", "At a charge of +1, DD-RSH-CAM leaves a force of 1.3 eV/Å, net of any in the perfect cell, on an atom, so that state might gain up to some tenths of an eV by relaxing. With self-interaction taken out, the study in r²SCAN traps a hole 0.38 eV from the valence-band top, at a charge of 0. Methods can differ by half an eV or more on such a carrier, even on one structure.", "The charge 0 is stable by only 0.10 eV, which is within this method's error, so it may not be stable at all. The level (+1/0) lies so near the valence-band top that the charge +1 may not be stable. In our tests on nine oxides of Zn, Cd or main-group metals, DD-RSH-CAM's gap was always wider than the measured one, by 0.7 eV on average. So this gap may be too wide, and levels may lie nearer one edge or both than is given.", "The remaining notes are on the crystal's structure and ground state.", "The ground state's band edges weren't searched for again with spin–orbit coupling, so its gap with that may be too wide."]}, "run_times": {"this_property": ["Our DFT code, r²SCAN DFPT permittivity and Born charges with their ground state (8 atoms, 100 k-points, 400-point k-mesh for the field's response in a reduced basis, 864-point k-mesh for the sum of the electric susceptibility): 2.2 min on 4 vCPUs (AMD EPYC).", "Our DFT code, RPA@r²SCAN dielectric matrix at one q-point with its ground state (8 atoms, 4 k-points, 643 empty bands, 150 eV screening cutoff): 15 s on 16 vCPUs (Intel Xeon).", "Our DFT code, DD-RSH-CAM single point (8 atoms, 64 k-points): 24 s on 16 vCPUs (Intel Xeon).", "Our DFT code, DD-RSH-CAM's screened stand-in single point with band energies (8 atoms, 64 k-points, bands at 1 k-point): 41 s on 16 vCPUs (Intel Xeon).", "Our DFT code, r²SCAN single point, 2 runs (8 atoms): 6 s (64 k-points) and 10 s (256 k-points) on 4 vCPUs (Intel Xeon).", "Our DFT code, HSE06 single point with band energies (8 atoms, 64 k-points, bands at 1 k-point): 30 s on 16 vCPUs (Intel Xeon).", "Our DFT code, r²SCAN single point with band energies (8 atoms, 150 k-points, bands at 4 k-points): 7 s on 4 vCPUs (Intel Xeon).", "Our DFT code, r²SCAN DFPT Γ-point phonons, permittivity and Born charges with their ground state (8 atoms, 100 k-points, 400-point k-mesh for the field's response in a reduced basis, 864-point k-mesh for the sum of the electric susceptibility): 2.0 min on 16 vCPUs (AMD EPYC).", "pydefect, finite-size charge corrections, 15 runs: 2 to 4 s each on 4 vCPUs, summing to 39 s.", "Its runs, timed or not, include those on the perfect crystal, and the semilocal search for the defect's structures."]}}